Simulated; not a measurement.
{"formula": "Mo2Fe3B2", "space_group": "Cmmm", "property": "magnetocrystalline anisotropy and orbital moments", "method": {"name": "r²SCAN with spin–orbit coupling, in the projected form, by second variation, summed by tetrahedra", "program": "dft", "known_error": "On 20 ferromagnetic metals in our tests, given their measured structures and orders, it had the measured easy direction for 16 and the anisotropy constant within a factor of two for 10, but another order can reverse its sign. r²SCAN has no unique form for spins that can tilt. On 60 random magnets with small cells, in the DFT code but with smearing, older PAW data and coarser k-meshes, the spin–orbit part in its multicollinear form, which we trust less, differed from the projected form's by a median of 21%, and had the other sign for 6. In the projected form, second variation came within 10% of self-consistent runs for 56 of the 58 of those that had both."}, "notes": ["The anisotropy field is 2K/M, the magnetic hardness is √(K/μ₀M²), and the bound on the energy product is for a coercivity as large as that field.", "The anisotropy is for 0 K, and includes the dipolar energy. We haven't tested the orbital moments against measurements.", "An element's sites are numbered as they come in the structure.", "The remaining notes are on the crystal's structure and ground state.", "r²SCAN puts the magnetic metals Cr, Fe and Co too low in energy beside many of their compounds, so one that has been made can seem unstable, most of all where that element is among its competing phases.", "r²SCAN can give a metal moments that are too large, or that the real one lacks, and can choose the wrong order."], "caution": "The crystal's structure or ground state is in some doubt; see the notes after the results.", "values": {"anisotropy_constant_MJ_per_m3": 0.56, "anisotropy_energy_meV_per_magnetic_atom": 0.09, "easy_axis": "a", "hard_axis": "b", "direction_is_clear_of_the_k_point_error": true, "anisotropy_field_T": 1.2, "magnetic_hardness_parameter": 0.7, "bound_on_the_energy_product_kJ_per_m3": 285, "spin_magnetisation_T": 1.2, "orbital_moments_μB": {"spins along a": {"Mo": 0.005, "Fe1": 0.057, "Fe2": 0.062}, "spins along c": {"Mo": -0.001, "Fe1": 0.054, "Fe2": 0.062}}}, "structure": {"cell": {"a": 3.018, "b": 16.695, "c": 3.08}, "sites": [["Mo", "4i", 0, 0.1755, 0], ["Fe", "2a", 0, 0, 0], ["Fe", "4j", 0, 0.4204, 0.5], ["B", "4j", 0, 0.2801, 0.5]], "relaxed_in": "r²SCAN", "starting_structure": "a calculated one from the Alexandria database"}, "ground_state": {"method": "r²SCAN", "program": "dft", "energy_above_hull_meV_per_atom": 58, "magnetic_order": "ferromagnetic", "kind_of_order_is_decided_in_this_method": false}, "notes_on_the_results": {"notes": ["Spin–orbit coupling is added to the collinear state by second variation. In r²SCAN the spin moments within atomic spheres are Fe1 2.82, Fe2 2.78 μB.", "The easiest direction is a. Spins along c cost 0.090 meV per magnetic atom more, and along b, the hardest, 0.248. The barrier between the first two is K = 0.56 MJ/m³, to within about 0.03 from the k-points and how they are summed.", "In meV per magnetic atom, the energy along c less that along a is made of +0.087 from spin–orbit coupling in second variation with smearing, +0.003 from removing the smearing and +0.000 from the dipolar fields between the atoms (without a sample's shape). Half the change in each element's spin–orbit energy is Mo +0.040, Fe +0.044, B +0.000. That splits what two elements cause together equally between them, and would add up to the first part if second order were exact.", "Orbital moments are means over a site's atoms, projected on orthogonalised (Löwdin) atomic orbitals, in second variation, and positive where parallel to the atom's spin.", "The dipolar part is summed over the spin density of the run without spin–orbit coupling. It leaves out each atom's field on itself, taking an atom to be all the points that lie nearest to it. With touching spheres as the atoms, it would be +0.001 meV per magnetic atom, in place of +0.000.", "In its projected form, r²SCAN sees the spin density only along the direction that is being tested, so a tilt of the spins away from that direction has no exchange field.", "The finest k-mesh has 4,608 points. The directions' energies are summed on it by tetrahedra, which have no smearing but converge more slowly with the k-mesh. The density, the spin and orbital moments and the elements' shares have a Gaussian smearing of 0.1 eV. The PAW data and the cutoff, of 561 eV, are the defaults of the DFT code.", "The remaining notes are on the crystal's structure and ground state.", "The magnetic order is undecided, since the lowest states are too close to rank with confidence."]}, "run_times": {"this_property": ["r²SCAN single point (7 atoms, 576 k-points, spin-polarised): 38 s on 4 vCPUs (Intel Xeon).", "NumPy and SciPy, dipolar sum over the spin density: 6 s on 4 vCPUs (Intel Xeon).", "r²SCAN single point with force-theorem magnetic anisotropy, continued from the converged state (7 atoms, 576 k-points, 4,608-point k-mesh for the non-self-consistent bands, spin-polarised): 7.0 min on 4 vCPUs (Intel Xeon).", "Together these used 31 vCPU-minutes."]}}